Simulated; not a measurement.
{"conductor": "Mo (bcc)", "boundary": "Σ11 (332)[1-10] symmetric tilt boundary", "disorientation_deg": 50.5, "guest": "S", "series": ["The resistance that guests add to the Σ11 (332)[1-10] symmetric tilt boundary of Mo (bcc)", "The resistance that S adds to conductors' grain boundaries"], "method": "Landauer transmission at zero bias between two semi-infinite perfect crystals, from plane-wave PAW DFT in our DFT code, in r²SCAN, PBEsol and LAK (the meta-GGA of Lebeda, Aschebrock and Kümmel), all on one structure. The junction's potential comes from a slab of 73 atoms, with about 15 Å or more of each crystal, k-points that span 38 Å or more, a Gaussian smearing of 0.1 eV and no search for lower electronic states. Each crystal's potential comes from a bulk run of its own. The plane waves fade out smoothly around 450 eV in r²SCAN, 300 eV in PBEsol and 570 eV in LAK. The conductance per area, G, is averaged over the electrons' energies at 300 K, with the atoms at rest, and is summed over 1,361 inequivalent k-points in r²SCAN, which the program refined. With G₁ and G₂ the perfect crystals' ballistic conductances, the specific resistance is 1/G − (1/G₁ + 1/G₂)/2, a formula that takes the arriving electrons' directions to be randomised. 1 fΩ m² is 10⁻¹⁵ Ω m². Those sizes and methods are of the cell with 4.3 guests per nm². The clean boundary has the same cutoffs, in its own repeat.", "structure_found_by": "The clean boundary is flat, ordered and at 0 K. 5,443 trials on interatomic potentials, ranked by the learned potential PET-MAD, proposed its forms. r²SCAN relaxed the best in a periodic bicrystal, whose boundaries are about 13 Å apart, and this is the lowest that ended soundly, or the simplest that ties with it. It was then set between two perfect crystals at r²SCAN's lattice, which were held at the offset of that bicrystal's grains, and r²SCAN relaxed the 19 Å between them again, in a slab with about 7 Å or more of each. At 1.07 guests per nm², a learned potential proposed the guest's sites, r²SCAN relaxed 7 of them, and the lowest sound one was taken. Each denser cell starts from that site in a smaller repeat, with no new search, so it needn't be the lowest form at its coverage, and whether it would form wasn't calculated. Every cell was relaxed as a bicrystal with guests at one of its two boundaries, whose grains could part and slide, and then between perfect crystals as the clean one was. The guests are an ordered array, and not a random one. The dilute guest had no moment over 0.1 μB, so no cell has spin.", "tests": "On 15 ordered grain boundaries in 11 conductors, 25 Å of each crystal in the slab changed the resistance by at most 0.5%. Relaxing a region about 10 Å thicker around each of those boundaries changed its resistance by at most 2%. As a second code, SIESTA with TBtrans repeated 200 of our smaller ordered boundaries in PBEsol, on the same structures and by the same formula. Of those, 95 had a guest, and 183 were drawn at random. It gave no result on 2 more. Our DFT code's whole resistance differed from SIESTA's by a median 1.3%, and by at most 20%. In seven null tests, in which the guest was the host's own atom in a shaken supercell, the resistance came within 1.5% of the clean boundary's, and our margin for a real change is twice that. Without the refined run, what the guests add in the main method moved by a median 0.2% of the clean boundary's resistance, and by at most 3%, in 51 cells of 19 cases. A null test at copper's coherent twin was then 3.6% off, so without that run the margin is 7% at a boundary that reflects under a tenth.", "lab_check": "We found no usable measurement of what a known amount of an impurity adds to a boundary's resistance. On elemental metals' clean boundaries this method missed its lab check, as in earlier studies, since real polycrystals resisted up to several times as much.", "the_dilute_site": {"about": "In r²SCAN, PBEsol and RPBE, on r²SCAN's structures, scaled to each method's lattice, at a fixed length and at 0 K. A negative energy favours the boundary over the guest's lowest site in the bulk. In 20 tests, twice the area moved such an energy by about 0.04 eV on average (3 to 6% of the mean size), and by 0.2 eV at most. The lab check above isn't of these energies.", "sort": "an added atom", "distance_from_the_boundary's_plane_A": 0.65, "segregation_energy_eV": {"r²SCAN": -2.26, "PBEsol": -1.93, "RPBE": -1.96}}, "by_coverage": [{"guests_per_nm2": 1.07, "guests'_spacing_along_their_rows_and_between_those_A": [10.3, 9.0], "doubts": ["Some of these results are doubtful; see the notes after them."], "results": {"r²SCAN": {"specific_resistance_fOhm_m2": 0.912, "conductance_per_fOhm_m2": 0.5737, "perfect_crystal's_ballistic_conductance_per_fOhm_m2": 1.2, "percent_of_channels_reflected": 52.3, "program's_estimate_of_the_k_sum's_error_in_the_conductance_percent": 0.7}, "PBEsol": {"specific_resistance_fOhm_m2": 0.874, "conductance_per_fOhm_m2": 0.5966, "perfect_crystal's_ballistic_conductance_per_fOhm_m2": 1.25, "percent_of_channels_reflected": 52.2, "program's_estimate_of_the_k_sum's_error_in_the_conductance_percent": 0.9}, "LAK": {"specific_resistance_fOhm_m2": 0.962, "conductance_per_fOhm_m2": 0.5478, "perfect_crystal's_ballistic_conductance_per_fOhm_m2": 1.16, "percent_of_channels_reflected": 52.7, "program's_estimate_of_the_k_sum's_error_in_the_conductance_percent": 0.7}}, "clean_boundary's_specific_resistance_fOhm_m2": {"r²SCAN": 0.914, "PBEsol": 0.885, "LAK": 0.957}, "added_resistance_fOhm_m2": {"r²SCAN": -0.002, "PBEsol": -0.011, "LAK": 0.005}, "added_as_percent_of_the_clean": {"r²SCAN": 0, "PBEsol": -1, "LAK": 0}, "agreement": "The change is within our margin of 3% in every method.", "in_r²SCAN": {"guest's_neighbours_within_1.25_times_its_shortest_bonds_A": {"Mo": [2.27, 2.29, 2.34, 2.62, 2.62, 2.64, 2.64]}, "widening_over_the_clean_boundary_A": 0.11, "grains'_slide_from_the_start_A": 0.11, "largest_change_in_a_distance_under_3.5_A_from_the_start_A": 0.07, "guest's_Bader_charge_e": -1.18}, "notes_on_the_results": {"doubts": ["In r²SCAN and PBEsol and LAK this cell or the clean one lacks the second, refined self-consistent run, so their difference is less sure.", "In the transmission's longer slab r²SCAN leaves a force of 0.14 eV/Å on a relaxed atom."]}}, {"guests_per_nm2": 4.3, "guests'_spacing_along_their_rows_and_between_those_A": [4.5, 5.2], "doubts": ["Some of these results are doubtful; see the notes after them."], "results": {"r²SCAN": {"specific_resistance_fOhm_m2": 0.89, "conductance_per_fOhm_m2": 0.5811, "perfect_crystal's_ballistic_conductance_per_fOhm_m2": 1.2, "percent_of_channels_reflected": 51.7, "program's_estimate_of_the_k_sum's_error_in_the_conductance_percent": 0.7}, "PBEsol": {"specific_resistance_fOhm_m2": 0.852, "conductance_per_fOhm_m2": 0.6043, "perfect_crystal's_ballistic_conductance_per_fOhm_m2": 1.25, "percent_of_channels_reflected": 51.5, "program's_estimate_of_the_k_sum's_error_in_the_conductance_percent": 0.7}, "LAK": {"specific_resistance_fOhm_m2": 0.935, "conductance_per_fOhm_m2": 0.5552, "perfect_crystal's_ballistic_conductance_per_fOhm_m2": 1.15, "percent_of_channels_reflected": 51.9, "program's_estimate_of_the_k_sum's_error_in_the_conductance_percent": 0.7}}, "clean_boundary's_specific_resistance_fOhm_m2": {"r²SCAN": 0.914, "PBEsol": 0.885, "LAK": 0.957}, "added_resistance_fOhm_m2": {"r²SCAN": -0.024, "PBEsol": -0.033, "LAK": -0.022}, "added_as_percent_of_the_clean": {"r²SCAN": -3, "PBEsol": -4, "LAK": -2}, "agreement": "The change is within our margin of 3% in some of the methods.", "in_r²SCAN": {"guest's_neighbours_within_1.25_times_its_shortest_bonds_A": {"Mo": [2.28, 2.3, 2.3, 2.67, 2.67, 2.67, 2.67, 2.85, 2.86]}, "widening_over_the_clean_boundary_A": 0.37, "grains'_slide_from_the_start_A": 0.23, "largest_change_in_a_distance_under_3.5_A_from_the_start_A": 0.25, "guest's_Bader_charge_e": -1.15}, "notes_on_the_results": {"doubts": ["In r²SCAN and PBEsol and LAK this cell or the clean one lacks the second, refined self-consistent run, so their difference is less sure.", "In the transmission's longer slab r²SCAN leaves a force of 0.12 eV/Å on a relaxed atom."]}}], "the_boundary": {"about": "In r²SCAN, for the clean boundary in the periodic bicrystal. A bond joins atoms within 3.8 Å. An atom is disturbed if its neighbours lie, as a root mean square, over a tenth of the shortest bond from their places in either grain.", "lattice_constants_A": [3.151, 3.151, 3.151], "energy_J_m2": 1.934, "excess_volume_A3_per_A2": 0.22, "repeat's_area_A2": 23.3, "the_boundary's_plane_is": "a glide plane", "disturbed_atoms_per_nm2": 25.8, "net_bonds_missing_per_nm2": 0.0, "shortest_distances_A": {"bicrystal": {"Mo–Mo": 2.53}, "bulk": {"Mo–Mo": 2.73}}}, "structure_at_4.3_guests_per_nm2": {"guest's_place_among_the_atoms_between_counted_from_0": 15, "repeat_in_the_plane_A": [[4.4559, 0.0, 0.0], [0.0, 5.225, 0.0]], "lower_crystal": {"fills_the_heights_below_A": 3.475, "vectors_A": [[-4.4559, 0.0, 0.0], [0.0, -5.225, 0.0], [2.2279, -1.425, 0.6717]], "atoms_A": [["Mo", 2.238, 3.937, 6.497]]}, "atoms_between_A": [["Mo", 2.238, 4.41, 3.815], ["Mo", 0.01, 2.993, 4.493], ["Mo", 2.238, 1.57, 5.148], ["Mo", 0.01, 0.148, 5.83], ["Mo", 2.238, 3.951, 6.502], ["Mo", 0.01, 2.518, 7.162], ["Mo", 2.238, 1.104, 7.849], ["Mo", 0.01, 4.902, 8.516], ["Mo", 2.238, 3.479, 9.155], ["Mo", 0.01, 2.048, 9.858], ["Mo", 2.238, 0.594, 10.542], ["Mo", 0.01, 4.431, 11.217], ["Mo", 2.238, 3.036, 11.794], ["Mo", 0.011, 1.461, 12.483], ["Mo", 2.238, 4.951, 13.847], ["S", 2.239, 2.001, 13.845], ["Mo", 0.01, 3.787, 13.849], ["Mo", 0.011, 1.461, 15.216], ["Mo", 2.238, 3.024, 15.905], ["Mo", 0.01, 4.428, 16.48], ["Mo", 2.238, 0.592, 17.158], ["Mo", 0.01, 2.046, 17.845], ["Mo", 2.237, 3.478, 18.543], ["Mo", 0.009, 4.9, 19.187], ["Mo", 2.237, 1.104, 19.849], ["Mo", 0.009, 2.516, 20.536], ["Mo", 2.237, 3.945, 21.198], ["Mo", 0.009, 0.151, 21.86], ["Mo", 2.237, 1.565, 22.545]], "upper_crystal": {"fills_the_heights_above_A": 22.88, "vectors_A": [[4.4559, 0.0, 0.0], [0.0, 5.225, 0.0], [-2.2279, 1.425, 0.6717]], "atoms_A": [["Mo", 2.237, 1.095, 19.857]]}}, "run_times": ["r²SCAN relaxation between two leads, in our DFT code, 2 runs (48 to 49 atoms): 47 to 175 s each on 16 vCPUs (AMD EPYC).", "r²SCAN relaxation of a bicrystal and its third vector, in our DFT code (153 atoms): 21 s on one H100.", "r²SCAN relaxation of a bicrystal and its third vector, in our DFT code (152 atoms): 144 s on 32 vCPUs (AMD EPYC 9755).", "r²SCAN relaxation between two leads, in our DFT code (185 atoms): 27 s on one H100.", "r²SCAN transmission in our DFT code (281 atoms): 714 s on one H100.", "PBEsol transmission in our DFT code (281 atoms): 502 s on one H100.", "LAK transmission in our DFT code (281 atoms): 655 s on one H100.", "r²SCAN transmission in our DFT code, 2 runs (72 to 73 atoms): 1,141 to 3,835 s each on 16 vCPUs (Intel Xeon, Intel Xeon 6975P-C).", "PBEsol transmission in our DFT code, 2 runs (72 to 73 atoms): 1,554 to 2,095 s each on 16 vCPUs (Intel Xeon).", "LAK transmission in our DFT code, 2 runs (72 to 73 atoms): 717 to 2,034 s each on 16 vCPUs (AMD EPYC).", "r²SCAN relaxation of a bicrystal and its third vector, in our DFT code, 2 runs (38 to 39 atoms): 36 to 106 s each on 16 vCPUs (AMD EPYC)."]}